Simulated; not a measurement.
{"formula": "Ba3InS4Cl", "space_group": "I4/mcm", "property": "the gap in a hybrid that is tuned to an exact condition in this crystal", "method": {"name": "an optimally tuned hybrid, starting from the crystal as relaxed in r²SCAN+rVV10", "program": "Our DFT code; Quantum ESPRESSO 7.5 and the patched development version 8.0dev_s227 for the tuning; Wannier90 4.0.3", "run_in": "an optimally tuned hybrid with spin–orbit coupling", "in_general": "It is a PBE-based variant of Wing et al.'s hybrid (arXiv:2012.03278). Exact exchange has a share 1/ε∞ at long range. At short range it is tuned until removing an electron from a valence Wannier function costs its level's depth. Elements beyond Ni bring spin–orbit coupling. On 16 simple solids' measured cells, ours missed measured gaps by 0.13 eV on average, 0.4 at worst, allowing for omitted zero-point motion. Quantum ESPRESSO gives the energies, Wannier90 the function, pydefect the images' term and our DFT code the bands. Our own scripts find the share and the function's level and spread, and take spin–orbit coupling and off-mesh edges from a simpler hybrid.", "caveats": ["With r²SCAN's permittivity in place of a hybrid's, this version's gaps lay 0.1 eV under the published method's on average in 16 solids, and 0.3 eV under at most."]}, "notes": ["The crystal as relaxed in r²SCAN+rVV10 was calculated, with no atom moved, in a hybrid based on PBE whose share of exact exchange changes smoothly with the distance between electrons, from one value to another, and is half-way at 1.3 Å. That distance, set by a range parameter of 0.2 per bohr, is held fixed. Quantum ESPRESSO and Wannier90 tuned the share, and our DFT code gave the bands."], "structure": {"cell": {"a": 8.335, "c": 14.435}, "sites": [["Ba", "4a", 0, 0, 0.25], ["Ba", "8h", 0.1533, 0.6533, 0], ["In", "4b", 0, 0.5, 0.25], ["S", "16l", 0.1597, 0.6597, 0.3574], ["Cl", "4c", 0, 0, 0]], "relaxed_in": "r²SCAN+rVV10", "starting_structure": "a measured one from the Crystallography Open Database"}, "values": {"band_gap_by_the_optimally_tuned_hybrid_in_eV": 4.55, "excess_of_the_least_direct_gap_over_the_band_gap_by_the_optimally_tuned_hybrid_in_eV": 0.15, "tuned_share_of_exact_exchange_at_short_range_in_%": 31.5, "spread_of_the_Wannier_function_that_it's_tuned_on_in_Å²": 2.64}, "notes_on_the_results": {"notes": ["At long range the share is 21.2%, the inverse of the electronic permittivity, which by perturbation theory in r²SCAN is 4.71, the mean of the principal values 4.61, 4.61 and 4.90.", "The share at short range was tuned on a Wannier function of the topmost isolated valence bands (14 per formula unit). Of the functions nearest to S, which make up 91% of the levels near the valence top, it had the highest mean level in a first trial. Its centre is at S, and its spread is 2.64 Å².", "In exact theory, taking an electron out of the highest filled level costs just that level's depth. A solid's bands are too spread out to show whether a hybrid obeys this, so it is asked of the function. In a cell of 72 atoms, with 0.35 eV added for the hole's periodic images, taking the electron out cost 0.07 eV more than the depth at a share of 28%, and 0.01 eV less than the depth at a share of 32%. A straight line through those gives the tuned share, 31.5%. An error of a tenth in the images' term would move that by 1.7 points.", "Band gap in the tuned hybrid, with spin–orbit coupling: 4.55 eV, indirect, from Γ to the zone-boundary point k = (0, 0, 1). The least direct gap is 4.71 eV, at the zone-boundary point k = (0, 0, 1). Without the coupling the band gap is 4.58 eV. The change that the coupling makes was found on a coarser k-mesh. Here k is in the reciprocal axes of the conventional cell."]}, "run_times": {"this_calculation": ["Our DFT code, r²SCAN DFPT permittivity and Born charges with their ground state (18 atoms, 16 k-points, further k-points of its own for the field's response): 18 s on 16 vCPUs (Intel Xeon).", "pydefect, image-charge correction: 2 s on 4 vCPUs (Intel Xeon).", "Our DFT code, PBE-based global hybrid single point with band energies, 2 runs (18 atoms): 51 s (2×2×2 k-mesh, bands at 3 k-points) and 75 s (16 k-points, bands at 4 k-points) on 16 vCPUs (AMD EPYC).", "Our DFT code, range-separated hybrid single point, 2 runs (18 atoms): 28 s (2×2×2 k-mesh) and 36 s (16 k-points) on 16 vCPUs (AMD EPYC).", "Our DFT code, r²SCAN+SOC single point with band energies (18 atoms, 16 k-points, with a search for the band edges over many further k-points): 55 s on 16 vCPUs (Intel Xeon).", "Our DFT code, PBE-based global hybrid+SOC single point (18 atoms, 2×2×2 k-mesh): 3.1 min on 16 vCPUs (AMD EPYC)."]}}